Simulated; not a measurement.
{"formula": "YTiB4", "space_group": "P6/mmm", "property": "orbital make-up of the electronic states", "method": {"name": "r²SCAN, with Löwdin's projections of the states", "program": "our DFT code", "known_error": "In our tests on 61 crystals, our DFT code and VASP agreed within 0.05 eV on a centre and 1 point on a share nine times in ten, but another choice of orbitals often changes a share by 10 to 60% of itself, and typically moves a centre by 0.1 eV, or by 0.3 for an early metal's d and 0.7 for a metal's p."}, "notes": ["Our DFT code projects the states on free atoms' orbitals, made orthogonal by Löwdin's method, and our own script averages over energy, so counts and shares are approximate.", "A shell's centre is the mean energy of the middle 80% of its filled states, over all its element's atoms, and its marks are the means around their 10% and 90% points. Its count includes its share of the bonds, so a formally empty shell has one too.", "Energies are from the Fermi level, and states are counted down to −17 eV. A shell may have gaps between its marks, so its centre is a mean and needn't be a level. Weight in a distant band can pull a mark far out, and the centre too.", "Densities of states are of both spins, and are converged to about 5%, except beside narrow peaks and in dips. Those at the Fermi level are averaged over about 0.1 eV, so beside a steep edge they take in its tail.", "The rest of the states lies in shells that aren't named, such as most elements' outer s, or in no orbital, as between the atoms. Most metals' empty p shells aren't projected on, so their neighbours' counts and shares take in part of that weight.", "The d shell of Y is wide enough to take in part of the neighbours' states, so its weight in the filled states and at the Fermi level can be too high."], "structure": {"cell": {"a": 3.132, "c": 7.179}, "sites": [["Y", "1a", 0, 0, 0], ["Ti", "1b", 0, 0, 0.5], ["B", "4h", "1/3", "2/3", 0.2804]], "relaxed_in": "r²SCAN", "starting_structure": "a calculated one, made by putting other elements into a structure from the Materials Project or the Crystallography Open Database and relaxing it with the learned potential PET-OMat"}, "values": {"filled_shells": {"Y 4d": {"electrons_per_atom": 2.1, "centre_eV": -2.63, "lower_mark_eV": -8.8, "upper_mark_eV": -0.3}, "Ti 3d": {"electrons_per_atom": 2.8, "centre_eV": -2.66, "lower_mark_eV": -7.4, "upper_mark_eV": -0.4}, "B 2p": {"electrons_per_atom": 2.5, "centre_eV": -3.89, "lower_mark_eV": -8.5, "upper_mark_eV": -1.4}}, "states_at_the_fermi_level_per_eV_per_atom": 0.24, "mean_states_per_eV_per_atom_in_ranges_from_the_fermi_level": {"−1.5 to 0 eV": 0.33, "−0.3 to 0 eV": 0.28, "0 to 0.3 eV": 0.22, "0 to 1.5 eV": 0.16}, "shares_at_the_fermi_level_percent": {"Ti 3d": 38, "Y 4d": 37, "B 2p": 21, "the rest": 4}, "states_at_the_fermi_level_per_eV_per_atom_of_its_element": {"Y 4d": 0.53, "Ti 3d": 0.54, "B 2p": 0.078}}, "ground_state": {"method": "r²SCAN", "program": "our DFT code", "energy_above_hull_meV_per_atom": 28, "magnetic_order": "none"}, "notes_on_the_results": {"notes": ["Within 1.5 eV of the Fermi level the density of states, per eV and atom and averaged over about 0.1 eV, is highest (0.44) at −1.45 eV. Within 1.5 eV of the Fermi level it is lowest (0.069) at +0.85 eV."]}, "run_times": {"this_property": ["Our DFT code, r²SCAN single point with density of states (6 atoms, 845 k-points, 5,184-point k-mesh for the density of states): 11 s on 4 vCPUs (AMD EPYC)."]}}